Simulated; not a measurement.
{"formula": "CrAlGe", "space_group": "Fdd2", "property": "Bader charges", "method": {"name": "r²SCAN, with Bader's analysis of the density", "program": "our DFT code", "known_error": "In our tests on over 100 crystals, our DFT code's and VASP's mean charges of an element differed by 0.01 e in the median, and by about 0.3 e at most, in perchlorates, where our DFT code's match a calculation with all the electrons."}, "notes": ["A Bader charge is not an oxidation state: in a salt it's usually smaller, and in an alloy it also counts how the atoms share the space.", "Our own script averages the atoms' charges, and gives any maximum of the density on a bond between two like atoms of a non-metal or metalloid to those atoms.", "Electrons between the atoms, as in an electride, count as an atom's unless the density has a maximum there.", "The remaining notes are on the crystal's structure and ground state.", "r²SCAN puts the magnetic metals Cr, Fe and Co too low in energy beside many of their compounds, so one that has been made can seem unstable, most of all where that element is among its competing phases.", "r²SCAN can give a metal moments that are too large, or that the real one lacks, and can choose the wrong order.", "r²SCAN's large moments on Cr made several metals' volumes over 5% too large in our tests."], "caution": "The crystal's structure or ground state is in some doubt; see the notes after the results.", "structure": {"cell": {"a": 4.772, "b": 8.831, "c": 8.377}, "sites": [["Cr", "8a", 0, 0, 0], ["Al", "8a", 0, 0, 0.3377], ["Ge", "8a", 0, 0, 0.6659]], "relaxed_in": "r²SCAN", "starting_structure": "a calculated one from the Alexandria database"}, "values": {"mean_charges_e": {"Cr": 0.23, "Al": 1.1, "Ge": -1.32}, "mean_basin_volumes_Å3": {"Cr": 13.6, "Al": 9.9, "Ge": 20.6}}, "ground_state": {"method": "r²SCAN", "program": "our DFT code", "energy_above_hull_meV_per_atom": 108, "magnetic_order": "antiferromagnetic"}, "notes_on_the_results": {"notes": ["The remaining notes are on the crystal's structure and ground state.", "Another structure of this formula, one built by analogy with a form of MnAlGe, in space group P4/nmm, lies 50 meV per atom below the crystal."]}, "run_times": {"this_property": ["Our DFT code, r²SCAN single point with Bader charges (6 atoms, 960 k-points, spin-polarised): 47 s on 16 vCPUs (AMD EPYC)."]}}